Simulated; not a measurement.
{"formula": "Mg2Cu2In", "space_group": "C2/m", "property": "orbital make-up of the electronic states", "method": {"name": "r²SCAN, with Löwdin's projections of the states", "program": "our DFT code", "known_error": "In our tests on 61 crystals, our DFT code and VASP agreed within 0.05 eV on a centre and 1 point on a share nine times in ten, but another choice of orbitals often changes a share by 10 to 60% of itself, and typically moves a centre by 0.1 eV, or by 0.3 for an early metal's d and 0.7 for a metal's p."}, "notes": ["Our DFT code projects the states on free atoms' orbitals, made orthogonal by Löwdin's method, and our own script averages over energy, so counts and shares are approximate.", "A shell's centre is the mean energy of the middle 80% of its filled states, over all its element's atoms, and its marks are the means around their 10% and 90% points. Its count includes its share of the bonds, so a formally empty shell has one too.", "Energies are from the Fermi level, and states are counted down to −12 eV, or −17 for In 5s and In 5p. A shell may have gaps between its marks, so its centre is a mean and needn't be a level. Weight in a distant band can pull a mark far out, and the centre too.", "Densities of states are of both spins, and are converged to about 5%, except beside narrow peaks and in dips. Those at the Fermi level are averaged over about 0.1 eV, so beside a steep edge they take in its tail.", "These states are calculated without spin–orbit coupling, which would split In 5p.", "The remaining notes are on the crystal's structure and ground state.", "The crystal's structure is within 0.1 Å of space group Immm."], "caution": "Some of these results are doubtful; see the notes after them.", "values": {"filled_shells": {"Cu 3d": {"electrons_per_atom": 9.8, "centre_eV": -3.3, "lower_mark_eV": -4.0, "upper_mark_eV": -2.5}, "In 5s": {"electrons_per_atom": 1.5, "centre_eV": -6.08, "lower_mark_eV": -8.4, "upper_mark_eV": -1.7}, "In 5p": {"electrons_per_atom": 3.4, "centre_eV": -2.98, "lower_mark_eV": -5.8, "upper_mark_eV": -0.6}}, "states_at_the_fermi_level_per_eV_per_atom": 0.27, "mean_states_per_eV_per_atom_in_ranges_from_the_fermi_level": {"−1.5 to 0 eV": 0.36, "−0.3 to 0 eV": 0.29, "0 to 0.3 eV": 0.26, "0 to 1.5 eV": 0.26}, "shares_at_the_fermi_level_percent": {"In 5p": 35, "Cu 3d": 10, "In 5s": 4, "the rest": 52}, "states_at_the_fermi_level_per_eV_per_atom_of_its_element": {"Cu 3d": 0.065, "In 5s": 0.05, "In 5p": 0.47}}, "structure": {"cell": {"a": 9.295, "b": 4.313, "c": 5.305, "beta": 124.31}, "sites": [["Mg", "4i", 0.1941, 0, 0.6926], ["Cu", "4i", 0.4988, 0, 0.2736], ["In", "2a", 0, 0, 0]], "relaxed_in": "r²SCAN", "starting_structure": "a calculated one from the Alexandria database"}, "ground_state": {"method": "r²SCAN", "program": "our DFT code", "energy_above_hull_meV_per_atom": 31, "magnetic_order": "none"}, "notes_on_the_results": {"notes": ["Within 1.5 eV of the Fermi level the density of states, per eV and atom and averaged over about 0.1 eV, is highest (0.40) at −0.80 eV. Within 1.5 eV of the Fermi level it is lowest (0.24) at +0.50 eV.", "The rest of the states lies in shells that aren't named, such as most elements' outer s, or in no orbital, as between the atoms. At the Fermi level it is so large that the named shells are a poor description. Most metals' empty p shells aren't projected on, so their neighbours' counts and shares take in part of that weight."]}, "run_times": {"this_property": ["Our DFT code, r²SCAN single point with density of states (5 atoms, 11×11×11 k-mesh, 20×20×20 k-mesh for the density of states): 52 s on 16 vCPUs (Intel Xeon)."]}}